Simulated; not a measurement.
{"formula": "ScRh3", "space_group": "Pm-3m", "property": "electric field gradients and quadrupole couplings", "method": {"name": "r²SCAN", "program": "dft", "known_error": "In our tests on 74 crystals, 83 quadrupole couplings of various elements lay typically 10% from the measured ones, and within 25% four times in five, though small ones can be far off."}, "notes": ["The gradients are for atoms at rest. Vzz is the tensor's principal value of largest size."], "values": {"sites": {"Sc": {"Vzz_1e21_V_per_m2": 0.0}, "Rh": {"Vzz_1e21_V_per_m2": -6.0, "asymmetry": 0.0, "Vzz_axis": "along ⟨100⟩"}}}, "structure": {"cell": {"a": 3.896}, "sites": [["Sc", "1a", 0, 0, 0], ["Rh", "3c", 0, 0.5, 0.5]], "relaxed_in": "r²SCAN", "starting_structure": "a measured one from the Crystallography Open Database"}, "ground_state": {"method": "r²SCAN", "program": "dft", "energy_above_hull_meV_per_atom": 0, "magnetic_order": "none"}, "notes_on_the_results": {"notes": ["By Löwdin's projections, Rh's d orbitals hold 8.33 electrons, and dxy + dx²−y² − (dxz + dyz)/2 − dz² is +0.11, with z along the axis of Vzz. These counts move charge from anions to cations, so they compare only between sites with like neighbours, and to about 0.03 electron. A positive imbalance makes Vzz more positive, but uneven p orbitals, which aren't counted, often outweigh it."]}, "run_times": {"this_property": ["r²SCAN single point with electric field gradients, 2 runs (4 atoms): 11 s (16,000 k-points) and 12 s (6,912 k-points) on 4 vCPUs.", "r²SCAN single point (4 atoms, 3,456 k-points): 7 s on 4 vCPUs (AMD EPYC).", "Together these used 2.0 vCPU-minutes."]}}